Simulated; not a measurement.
{"material": "amorphous SiO₂/largely crystalline HfO₂ with an oxide layer of 75% Ti and 25% Ga", "family": "dipole layers between amorphous silica and largely crystalline hafnia", "design": {"dopant": "Ga", "codopant": "Ti", "share": 75}, "added_cations_1e14_per_cm2": {"Ga": 1.81, "Ti": 5.44}, "method": "Learned potentials made this structure. NEP89 quenched the two films, and PET-MAD relaxed them, and then, with every mass set to 25 u, melted the middle of the stack at 5000 K, held it at 3200 K for 4.5 ps, cooled it to 1400 K in 9 ps and then to 100 K, and relaxed it. r²SCAN at 500 eV (PAW, Γ point, dipole correction) then relaxed it for up to 12 steps, towards 0.12 eV/Å. Atoms tagged 0 stayed where the potentials put them, and those tagged 2 moved as one body. The undoped stacks' and crystalline oxides' values were calculated beforehand in the DFT code, with the same PAW files. A threshold shift is the vacuum step of a blank, which is the same stack with a layer of HfO₂, less this stack's.", "check_against_measurements": "This method missed its check: for six elements, differences between mean shifts were 0.32 V off, where 0.25 was allowed and predicting no change gives 0.44. That supports a large change's direction, and not its size. The other quantities are unchecked. No measured shift was compared for Ga. Measured with Ti alone, in other stacks: about +0.25 V for 1 nm of its oxide (Maeng et al., Applied Physics Letters 96, 082905, 2010).", "limits": "There is no silicon channel, gate metal or fixed charge, and the layer was put at the interface by hand. The potentials have no explicit long-range electrostatics. PET-MAD's energies favour large dipoles more than r²SCAN's do, so it probably exaggerates differences between layers. The slab's free faces can set its gap. The melt's height is fixed by an assumed volume for each oxide, which the added thickness mostly repeats.", "note": "This is one small glass. Its step scatters from glass to glass by 0.6 to 1.2 V, depending on the layer, so only the mean of many is a prediction. A state's shares are as the DFT code divides it among the atoms, and another division would give other shares.", "zero_of_the_shifts": "The blank only adds HfO₂ to HfO₂, which should shift nothing, yet its vacuum step lies 0.26 ± 0.05 V from that of the stack with no layer, for an unknown cause. So the zero of these shifts is unsure by about that much, and those from the blank were mostly more negative than the measured ones.", "threshold_shift_of_all_cells_V": {"mean": 0.003, "standard_error": 0.065, "cells": 126, "mean_from_the_stack_with_no_layer": 0.259}, "r2SCAN": {"vacuum_step_hafnia_less_silica_eV": -0.69, "slab_gap_eV": 2.893, "highest_filled_state_shares": {"O": 0.94, "Si": 0.0, "Hf": 0.04, "Ti": 0.01, "Ga": 0.0}, "lowest_empty_state_shares": {"O": 0.2, "Si": 0.02, "Hf": 0.0, "Ti": 0.78, "Ga": 0.0}, "threshold_shift_V": -0.577, "largest_force_left_eV_per_angstrom": 0.096, "dopants": {"Ga": {"effective_coordination_number": 3.83, "oxygen_bond_angstrom": 1.838, "share_of_its_oxygens_on_Si": 0.5, "share_of_its_oxygens_on_Hf": 0.5}, "Ti": {"effective_coordination_number": 4.49, "oxygen_bond_angstrom": 1.884, "share_of_its_oxygens_on_Si": 0.3, "share_of_its_oxygens_on_Hf": 0.74}}, "Si_O_Si_bridges": 41, "oxygens_on_one_Si": 14, "O_O_bonds": 0}, "structure_from_the_learned_potentials": {"cell_angstrom": [10.5, 10.5, 29.0], "elements": "O O Si O O O O O O Si Si O Si Si Si O O O Si O O O Si O O O Si Si O O Si O O O Si O Si O O Si O O O O O Si O Si O Si Si O O Si Si Si O O O O O Si O O O O Si Si O O O O Hf O O Hf Hf O O Hf O O O Hf O O O O O O O O O Hf O O O Hf Hf O O Hf O Hf O O Hf O Hf O Hf O O O Hf O Hf Hf O O O O O Hf Hf O Hf Hf Hf Hf O O O O O O Hf O O O O Hf O O O O Ti Ti O O Ga O O O O O Ti O O O Ti O O Ga O Ti Ti", "tags": "01111011100000101111101111100001011011100010001001100011011011101101010121122121111122211211222211222111122221212111122222112112111111221122222211111111111111111111111", "positions_angstrom": [[4.499, 5.243, 8.18], [9.763, 2.699, 9.392], [4.311, 3.659, 12.055], [7.761, 2.857, 14.12], [2.19, 7.796, 11.571], [5.368, 9.921, 8.01], [5.722, 6.993, 12.778], [9.534, 8.959, 12.12], [8.893, 8.172, 9.649], [0.792, 3.009, 8.831], [7.914, 2.068, 6.556], [8.447, 5.785, 8.69], [2.76, 0.124, 5.816], [0.438, 2.083, 6.046], [8.491, 9.169, 10.864], [2.792, 8.955, 5.403], [2.664, 6.208, 9.708], [8.681, 0.183, 10.351], [1.58, 6.439, 10.88], [3.897, 4.624, 13.234], [3.229, 7.611, 14.584], [0.823, 3.657, 5.661], [2.693, 9.321, 11.193], [5.97, 1.317, 9.981], [6.96, 8.69, 11.211], [5.951, 3.416, 11.994], [0.907, 3.77, 11.972], [3.788, 9.513, 8.204], [1.086, 4.467, 8.112], [6.609, 2.054, 5.551], [2.963, 7.455, 6.234], [5.332, 6.646, 10.238], [4.731, 3.863, 5.926], [3.783, 2.12, 12.24], [6.427, 7.143, 11.364], [4.02, 1.155, 5.398], [4.173, 5.622, 9.695], [0.641, 7.242, 15.017], [3.666, 9.934, 12.339], [8.201, 5.135, 7.233], [9.337, 1.757, 5.803], [6.716, 5.608, 6.664], [10.162, 0.977, 12.522], [8.079, 3.522, 7.26], [2.84, 0.066, 7.435], [6.01, 0.874, 8.426], [1.368, 3.051, 10.46], [5.057, 2.26, 6.084], [9.622, 5.495, 6.462], [8.977, 6.589, 9.966], [6.399, 1.888, 11.428], [3.342, 8.028, 7.711], [1.396, 0.926, 5.356], [5.08, 5.308, 6.651], [1.738, 8.407, 14.856], [4.219, 1.492, 16.021], [7.493, 1.018, 7.747], [1.285, 10.116, 11.182], [6.837, 0.208, 15.486], [1.676, 6.366, 6.25], [4.065, 4.259, 10.574], [4.38, 0.752, 12.959], [7.911, 2.398, 11.454], [4.261, 6.503, 5.853], [3.453, 9.503, 9.788], [7.848, 6.238, 11.159], [0.707, 5.04, 6.6], [0.269, 9.982, 12.472], [0.707, 1.94, 7.628], [9.773, 3.867, 12.088], [5.08, 1.998, 7.697], [5.953, 0.79, 12.511], [9.091, 4.699, 22.105], [5.623, 10.408, 19.98], [2.157, 2.26, 19.994], [3.839, 2.112, 23.211], [7.339, 2.113, 23.213], [5.897, 8.247, 16.017], [5.588, 6.061, 23.586], [9.05, 8.92, 18.113], [2.366, 10.233, 19.491], [6.622, 5.845, 17.723], [9.067, 10.2, 20.003], [7.584, 1.997, 15.93], [0.335, 8.836, 21.829], [9.092, 3.257, 23.635], [3.839, 8.835, 21.826], [7.032, 8.632, 18.377], [2.017, 9.189, 16.247], [3.843, 6.113, 21.627], [5.243, 7.601, 19.923], [1.076, 4.65, 15.588], [7.333, 8.834, 21.828], [9.084, 9.948, 22.112], [7.337, 6.115, 21.627], [9.085, 0.813, 23.585], [1.924, 7.604, 19.704], [0.243, 6.382, 19.555], [5.587, 9.951, 22.115], [7.344, 3.585, 21.819], [2.088, 3.254, 23.628], [0.421, 1.104, 19.466], [3.448, 7.74, 17.777], [3.676, 6.485, 19.512], [8.992, 7.462, 19.547], [0.34, 6.115, 21.626], [5.592, 4.701, 22.104], [5.588, 0.816, 23.592], [0.336, 7.358, 23.215], [9.62, 2.389, 16.04], [3.838, 7.359, 23.215], [1.35, 2.967, 13.3], [9.083, 8.503, 23.64], [5.622, 5.011, 19.93], [6.934, 6.804, 19.526], [0.337, 7.606, 17.759], [7.412, 1.067, 19.571], [0.338, 2.112, 23.209], [2.087, 6.059, 23.582], [3.842, 3.583, 21.817], [2.087, 0.812, 23.582], [0.335, 0.864, 21.626], [5.449, 2.587, 16.196], [9.439, 3.743, 18.085], [7.334, 7.359, 23.216], [3.768, 2.642, 18.209], [7.301, 6.491, 15.903], [2.087, 9.946, 22.11], [0.984, 2.772, 15.249], [4.021, 1.066, 19.496], [7.799, 0.399, 17.688], [5.836, 2.354, 19.461], [3.697, 5.026, 18.079], [7.498, 3.268, 17.57], [3.845, 0.864, 21.628], [2.087, 8.502, 23.638], [5.511, 3.904, 18.16], [2.073, 4.976, 20.049], [7.335, 0.865, 21.629], [0.34, 3.584, 21.815], [5.584, 8.506, 23.644], [2.091, 4.698, 22.104], [9.088, 6.061, 23.584], [5.59, 3.259, 23.63], [9.165, 2.199, 19.447], [1.151, 9.472, 13.746], [7.997, 4.116, 12.953], [2.25, 3.642, 18.695], [8.551, 7.961, 16.365], [0.75, 2.642, 18.022], [4.27, 7.397, 16.22], [1.585, 5.247, 11.968], [0.049, 6.384, 10.32], [5.165, 5.941, 15.467], [7.772, 5.482, 14.069], [4.291, 0.745, 14.55], [1.832, 8.862, 18.108], [0.282, 10.14, 18.074], [4.606, 0.322, 17.217], [9.255, 4.852, 19.813], [6.276, 9.798, 16.933], [2.675, 2.022, 15.96], [9.023, 5.324, 16.561], [4.446, 6.228, 13.796], [0.664, 5.11, 18.011], [0.176, 6.066, 16.347], [9.48, 1.737, 10.915]]}, "structure_after_r2SCAN": {"cell_angstrom": [10.5, 10.5, 29.0], "elements": "O O Si O O O O O O Si Si O Si Si Si O O O Si O O O Si O O O Si Si O O Si O O O Si O Si O O Si O O O O O Si O Si O Si Si O O Si Si Si O O O O O Si O O O O Si Si O O O O Hf O O Hf Hf O O Hf O O O Hf O O O O O O O O O Hf O O O Hf Hf O O Hf O Hf O O Hf O Hf O Hf O O O Hf O Hf Hf O O O O O Hf Hf O Hf Hf Hf Hf O O O O O O Hf O O O O Hf O O O O Ti Ti O O Ga O O O O O Ti O O O Ti O O Ga O Ti Ti", "tags": "01111011100000101111101111100001011011100010001001100011011011101101010121122121111122211211222211222111122221212111122222112112111111221122222211111111111111111111111", "positions_angstrom": [[4.499, 5.243, 8.18], [9.764, 2.715, 9.359], [4.296, 3.65, 12.04], [7.86, 2.919, 13.908], [2.158, 7.835, 11.543], [5.368, 9.921, 8.01], [5.725, 6.89, 12.699], [9.553, 8.984, 12.053], [8.851, 8.204, 9.608], [0.792, 3.009, 8.831], [7.914, 2.068, 6.556], [8.447, 5.785, 8.69], [2.76, 0.124, 5.816], [0.438, 2.083, 6.046], [8.461, 9.191, 10.839], [2.792, 8.955, 5.403], [2.669, 6.255, 9.681], [8.589, 0.21, 10.329], [1.572, 6.476, 10.842], [3.842, 4.554, 13.253], [3.33, 7.648, 14.406], [0.823, 3.657, 5.661], [2.68, 9.348, 11.157], [5.92, 1.334, 9.964], [6.951, 8.689, 11.219], [5.93, 3.442, 11.986], [0.942, 3.773, 11.876], [3.788, 9.513, 8.204], [1.086, 4.467, 8.112], [6.609, 2.054, 5.551], [2.963, 7.455, 6.234], [5.348, 6.692, 10.157], [4.731, 3.863, 5.926], [3.813, 2.09, 12.156], [6.428, 7.138, 11.308], [4.02, 1.155, 5.398], [4.171, 5.658, 9.682], [0.756, 7.341, 14.75], [3.693, 9.926, 12.28], [8.201, 5.135, 7.233], [9.337, 1.757, 5.803], [6.716, 5.608, 6.664], [10.119, 1.009, 12.437], [8.079, 3.522, 7.26], [2.84, 0.066, 7.435], [6.01, 0.874, 8.426], [1.423, 3.058, 10.391], [5.057, 2.26, 6.084], [9.622, 5.495, 6.462], [8.98, 6.627, 9.931], [6.389, 1.944, 11.38], [3.342, 8.028, 7.711], [1.396, 0.926, 5.356], [5.08, 5.308, 6.651], [1.868, 8.493, 14.654], [4.358, 1.576, 15.849], [7.493, 1.018, 7.747], [1.285, 10.169, 11.082], [6.951, 0.269, 15.24], [1.676, 6.366, 6.25], [4.06, 4.319, 10.588], [4.437, 0.732, 12.873], [7.87, 2.533, 11.265], [4.261, 6.503, 5.853], [3.466, 9.504, 9.774], [7.857, 6.248, 11.115], [0.707, 5.04, 6.6], [0.271, 10.035, 12.374], [0.707, 1.94, 7.628], [9.81, 3.87, 11.938], [5.08, 1.998, 7.697], [6.018, 0.81, 12.452], [9.29, 4.814, 21.793], [5.827, 10.529, 19.675], [2.316, 2.4, 19.669], [4.038, 2.228, 22.899], [7.538, 2.228, 22.901], [6.044, 8.337, 15.743], [5.787, 6.177, 23.274], [9.238, 9.041, 17.8], [2.531, 10.363, 19.227], [6.83, 5.965, 17.467], [9.254, 10.335, 19.687], [7.708, 2.053, 15.717], [0.534, 8.951, 21.517], [9.291, 3.372, 23.323], [4.038, 8.95, 21.514], [7.226, 8.739, 18.09], [2.191, 9.294, 16.013], [4.042, 6.228, 21.315], [5.459, 7.71, 19.656], [1.192, 4.727, 15.314], [7.532, 8.949, 21.516], [9.282, 10.063, 21.8], [7.536, 6.23, 21.315], [9.283, 0.928, 23.273], [2.101, 7.73, 19.433], [0.424, 6.508, 19.261], [5.786, 10.066, 21.804], [7.542, 3.7, 21.507], [2.287, 3.37, 23.317], [0.6, 1.225, 19.158], [3.664, 7.928, 17.563], [3.878, 6.621, 19.234], [9.192, 7.598, 19.25], [0.538, 6.231, 21.314], [5.79, 4.816, 21.792], [5.787, 0.932, 23.28], [0.535, 7.473, 22.904], [9.722, 2.476, 15.829], [4.036, 7.474, 22.903], [1.387, 2.932, 13.163], [9.282, 8.618, 23.328], [5.81, 5.126, 19.634], [7.147, 6.919, 19.254], [0.523, 7.725, 17.471], [7.597, 1.197, 19.281], [0.536, 2.227, 22.897], [2.286, 6.174, 23.27], [4.04, 3.698, 21.505], [2.286, 0.928, 23.27], [0.534, 0.98, 21.314], [5.603, 2.656, 15.923], [9.594, 3.86, 17.802], [7.533, 7.474, 22.904], [3.965, 2.791, 17.928], [7.454, 6.63, 15.65], [2.286, 10.062, 21.798], [1.104, 2.826, 15.132], [4.231, 1.192, 19.196], [7.967, 0.509, 17.398], [6.013, 2.476, 19.169], [3.88, 5.188, 17.775], [7.649, 3.383, 17.3], [4.044, 0.98, 21.316], [2.286, 8.617, 23.326], [5.692, 4.048, 17.876], [2.272, 5.107, 19.739], [7.534, 0.98, 21.317], [0.538, 3.7, 21.503], [5.783, 8.621, 23.332], [2.29, 4.814, 21.792], [9.286, 6.176, 23.272], [5.789, 3.374, 23.318], [9.355, 2.329, 19.151], [1.221, 9.592, 13.613], [8.062, 4.202, 12.775], [2.43, 3.778, 18.387], [8.711, 8.105, 16.057], [0.929, 2.757, 17.67], [4.428, 7.501, 16.008], [1.585, 5.266, 11.906], [0.049, 6.443, 10.273], [5.283, 5.985, 15.34], [7.91, 5.574, 13.879], [4.366, 0.697, 14.459], [2.011, 8.982, 17.876], [0.461, 10.266, 17.774], [4.753, 0.445, 17.061], [9.422, 4.988, 19.517], [6.415, 9.87, 16.692], [2.837, 2.134, 15.763], [9.175, 5.454, 16.306], [4.437, 6.167, 13.721], [0.834, 5.221, 17.73], [0.332, 6.152, 16.074], [9.423, 1.76, 10.863]]}, "run_times": ["melt and quench of 2 cells with the learned potential PET-MAD, 64 runs (167 atoms): 2,525 to 5,817 s each on 4 vCPUs (AMD EPYC, Intel Xeon).", "r²SCAN relaxation, 128 runs (167 atoms): 104 to 1,191 s each on 16 vCPUs (AMD EPYC, Intel Xeon).", "HSE06 single point, 4 runs (167 atoms): 773 to 1,158 s each on 16 vCPUs (Intel Xeon)."]}